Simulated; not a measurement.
{"formula": "BaSrRhO3", "space_group": "C2/m", "property": "Bader charges", "method": {"name": "r²SCAN, with Bader's analysis of the density", "program": "our DFT code", "known_error": "In our tests on over 100 crystals, our DFT code's and VASP's mean charges of an element differed by 0.01 e in the median, and by about 0.3 e at most, in perchlorates, where our DFT code's match a calculation with all the electrons."}, "notes": ["Sites are numbered by element in the order of the structure's list, and are given only where an element's atoms differ by 0.05 e or more.", "A Bader charge is not an oxidation state: in a salt it's usually smaller, and in an alloy it also counts how the atoms share the space.", "Our own script averages the atoms' charges, and gives any maximum of the density on a bond between two like atoms of a non-metal or metalloid to those atoms.", "Electrons between the atoms, as in an electride, count as an atom's unless the density has a maximum there.", "The remaining notes are on the crystal's structure and ground state.", "Without a U, r²SCAN can turn an insulating oxide or halide with moments into a metal.", "r²SCAN can give a metal moments that are too large, or that the real one lacks, and can choose the wrong order."], "caution": "The crystal's structure or ground state is in some doubt; see the notes after the results.", "values": {"mean_charges_e": {"Ba": 1.48, "Sr": 1.57, "Rh": 0.75, "O": -1.27}, "charges_of_unlike_sites_e": {"O1": -1.14, "O2": -1.34, "O3": -1.32}, "mean_basin_volumes_Å3": {"Ba": 23.1, "Sr": 16.3, "Rh": 17.0, "O": 13.5}}, "structure": {"cell": {"a": 13.693, "b": 3.893, "c": 7.561, "beta": 105.91}, "sites": [["Ba", "4i", 0.1446, 0, 0.0747], ["Sr", "4i", 0.1501, 0, 0.5723], ["Rh", "4i", 0.5, 0, 0.2687], ["O", "4i", 0.0002, 0, 0.7287], ["O", "4i", 0.3412, 0, 0.6558], ["O", "4i", 0.3423, 0, 0.1876]], "relaxed_in": "r²SCAN", "starting_structure": "a calculated one from the Alexandria database"}, "ground_state": {"method": "r²SCAN", "program": "our DFT code", "energy_above_hull_meV_per_atom": 29, "magnetic_order": "ferromagnetic", "kind_of_order_is_decided_in_this_method": false}, "notes_on_the_results": {"notes": ["The remaining notes are on the crystal's structure and ground state.", "The magnetic order is undecided, since the lowest states are too close to rank with confidence.", "The ground state leaves out spin–orbit coupling, which is strong on Rh, and can change or remove the moments, and with them the order and any gap."]}, "run_times": {"this_property": ["Our DFT code, r²SCAN single point with Bader charges (12 atoms, 540 k-points, spin-polarised): 43 s on 16 vCPUs (AMD EPYC)."]}}